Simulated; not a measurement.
{"formula": "Li5Mn6O12", "space_group": "P1", "property": "orbital make-up of the electronic states", "method": {"name": "r²SCAN+U (U = 1.7 eV on Mn), with Löwdin's projections of the states", "program": "our DFT code", "known_error": "In our tests on eleven compounds of Cr to Ni, VASP's U, which acts on other orbitals than our DFT code's, gave the d states 1 to 9 points more of the valence edge, in one made the lowest empty state another band's, and moved the d states' centre up by up to 0.4 eV and the anion's p down by up to 0.6 in the five where those were compared, while another choice of orbitals often changes a share by 10 to 60% of itself."}, "notes": ["Our DFT code projects the states on free atoms' orbitals, made orthogonal by Löwdin's method, and our own script averages over energy, so counts and shares are approximate.", "A shell's centre is the mean energy of the middle 80% of its filled states, over all its element's atoms, and its marks are the means around their 10% and 90% points. Its count includes its share of the bonds, so a formally empty shell has one too.", "What a shell has below the lowest energy that is counted, as in the 2s bands of N, O and F, is left out, so its count can be short.", "Energies are from the valence-band top, and states are counted down to −12 eV. A shell may have gaps between its marks, so its centre is a mean and needn't be a level. Weight in a distant band can pull a mark far out, and the centre too.", "The U lowers the filled states of the shell that it acts on and raises the empty ones, so these figures depend on its size.", "The shares of the highest filled and the lowest empty state are means over any states that are degenerate with them. Those within 0.3 eV can differ, since a flatter band nearby can outweigh that state.", "The rest of the states lies in shells that aren't named, such as most elements' outer s, or in no orbital, as between the atoms. Most metals' empty p shells aren't projected on, so their neighbours' counts and shares take in part of that weight.", "The remaining notes are on the crystal's structure and ground state.", "In our tests on oxides, the gap in r²SCAN with a U missed measured ones by 0.5 eV on average, and was about as often too wide as too narrow.", "r²SCAN+U can choose the wrong magnetic order, or give one to a crystal that really has none."], "caution": "The crystal's structure or ground state is in some doubt; see the notes after the results.", "values": {"filled_shells": {"Mn 3d": {"electrons_per_atom": 4.9, "centre_eV": -3.87, "lower_mark_eV": -6.1, "upper_mark_eV": -1.2}, "O 2p": {"electrons_per_atom": 5.1, "centre_eV": -3.55, "lower_mark_eV": -5.8, "upper_mark_eV": -1.5}}, "shares_within_0.3_eV_of_the_valence_band_top_percent": {"O 2p": 54, "Mn 3d": 43, "the rest": 4}, "shares_within_0.3_eV_of_the_conduction_band_bottom_percent": {"Mn 3d": 58, "O 2p": 35, "the rest": 7}, "shares_of_the_highest_filled_state_percent": {"O 2p": 58, "Mn 3d": 39, "the rest": 3}, "shares_of_the_lowest_empty_state_percent": {"Mn 3d": 58, "O 2p": 34, "the rest": 7}}, "structure": {"cell": {"a": 6.075, "b": 6.444, "c": 6.423, "alpha": 98, "beta": 104.01, "gamma": 111.34}, "sites": [["Li", "1a", 0, 0, 0], ["Li", "1a", 0.0126, 0.3473, 0.3407], ["Li", "1a", 0.5014, 0.3488, 0.3429], ["Li", "1a", 0.5192, 0.9973, 0.9895], ["Li", "1a", 0.9621, 0.656, 0.6681], ["Mn", "1a", 0.2581, 0.5118, 0.9997], ["Mn", "1a", 0.2659, 0.1837, 0.6692], ["Mn", "1a", 0.2706, 0.8467, 0.3364], ["Mn", "1a", 0.7628, 0.8399, 0.3438], ["Mn", "1a", 0.7617, 0.1724, 0.6725], ["Mn", "1a", 0.7578, 0.509, 0.0073], ["O", "1a", 0.0901, 0.3872, 0.6801], ["O", "1a", 0.1514, 0.7582, 0.0163], ["O", "1a", 0.1597, 0.093, 0.3532], ["O", "1a", 0.3671, 0.5959, 0.3121], ["O", "1a", 0.3742, 0.2701, 0.9855], ["O", "1a", 0.4267, 0.9714, 0.6579], ["O", "1a", 0.6564, 0.7569, 0.0299], ["O", "1a", 0.6576, 0.4144, 0.687], ["O", "1a", 0.6579, 0.0906, 0.3586], ["O", "1a", 0.8645, 0.2582, 0.9873], ["O", "1a", 0.8775, 0.5979, 0.3284], ["O", "1a", 0.8905, 0.9415, 0.6606]], "relaxed_in": "r²SCAN+U (U = 1.7 eV on Mn)", "starting_structure": "a calculated one from the Materials Project"}, "ground_state": {"method": "r²SCAN+U", "program": "our DFT code", "energy_above_hull_meV_per_atom": 38, "magnetic_order": "antiferromagnetic"}, "notes_on_the_results": {"notes": ["The remaining notes are on the crystal's structure and ground state.", "The electrons with a U may settle in several states, and this is the lowest that a search found in this cell."]}, "run_times": {"this_property": ["Our DFT code, r²SCAN+U single point with density of states (46 atoms, 60 k-points, 450-point k-mesh for the density of states, spin-polarised): 20 min on 16 vCPUs (Intel Xeon)."]}}